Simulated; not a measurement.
{"formula": "BaMoO3(SeO3)", "space_group": "P2_1/c", "property": "point defect", "of": {"defect": "Nb on Mo's site"}, "method": {"name": "r²SCAN supercell at one k-point, searched from several starting structures in PBEsol, corrected for its size, and set against HSE06's band edges", "program": "VASP 6.6.1, with our DFT code for the band edges and the permittivity, and pydefect 0.10.1 for the correction", "known_error": "Twenty-four acceptors' levels were 0.26 eV from measured ones on average, and mostly too deep; formation energies were 0.5 eV off for Schottky and Frenkel pairs, nearly all in halides, and a like calculation of neutral oxygen vacancies was 0.8 eV off."}, "notes": ["Charges from +3 to −1 were calculated, in a supercell of 72 atoms whose images lie 10.0 Å apart. There, at one mean-value k-point, away from Γ, VASP relaxed 15 defect structures with PBEsol, and then, with r²SCAN, the best at each charge that the defect held. A relaxation stops, often at its first step in the second functional, once it is predicted to gain under 4 meV more in the first or 8 meV in the second, and that gain is counted. One that runs out of steps may have up to 50 meV left. The size correction (after Kumagai and Oba) uses a static permittivity of 10.4 to 14.5 by axis.", "This Nb has no valence electron left to give once the defect's charge is −1, so at +1 the further holes are on the host's atoms. Only the nearest neighbours are listed, so longer bonds may be left out.", "The remaining notes are on the crystal's structure and ground state.", "In a wide-gap oxide of Ti, V, Nb, Ta, Mo or W, the gap in r²SCAN is typically 0 to 15% below the measured edge of absorption, by our tests."], "caution": "Some of these results are doubtful; see the notes after them.", "values": {"stable_charges": null, "transition_levels": null}, "structure": {"cell": {"a": 6.274, "b": 10.217, "c": 8.399, "beta": 95.21}, "sites": [["Ba", "4e", 0.2335, 0.1906, 0.0124], ["Mo", "4e", 0.2731, 0.5793, 0.2319], ["Se", "4e", 0.2084, 0.6025, 0.8243], ["O", "4e", 0.0611, 0.0173, 0.2254], ["O", "4e", 0.0834, 0.7388, 0.7409], ["O", "4e", 0.1058, 0.6137, 0.0043], ["O", "4e", 0.3114, 0.088, 0.6982], ["O", "4e", 0.3163, 0.5894, 0.4414], ["O", "4e", 0.4927, 0.153, 0.3258]], "relaxed_in": "r²SCAN", "starting_structure": "a calculated one from the Materials Project"}, "ground_state": {"method": "r²SCAN", "program": "our DFT code", "energy_above_hull_meV_per_atom": 0, "magnetic_order": "none"}, "notes_on_the_results": {"notes": ["The band edges are HSE06's, by our DFT code, 4.4 eV apart. Aligned by the mean electrostatic potential, HSE06's valence-band top lies 0.63 eV below r²SCAN's, and its conduction-band bottom 0.38 eV above r²SCAN's, whose gap is 3.41 eV with the supercell's settings. Unless it is said below, a deep level stays put while those edges move, so its depth changes by that edge's shift.", "The defect's levels aren't settled, since at a charge of +3 the whole cell rearranged. Started from the same rearrangement, the perfect supercell gains nothing that matters in PBEsol, so the rearrangement is the defect's own, and reaches too far for this cell.", "The study goes on without counting those runs of the defect, so none of the numbers below is settled. That leaves no calculated state at a charge of +3, though one there may be stable. It may lie far lower, so any formation energy below may be far too high, and any charge beyond those that were calculated is a guess. As the Fermi level rises through the gap, the defect's charge goes from +1 to −1. (+1/−1) lies 1.80 eV above the valence-band top and 2.62 eV below the conduction-band bottom. It takes more than one electron at once (negative U), and there the charge 0 lies 0.53 eV higher. A missing state could only deepen the acceptor level.", "At a charge of −1, it has 4 O at 1.85 to 2.20 Å, where Mo had 4 O at 1.75 to 2.13 Å. At a charge of +1, it has 4 O at 1.79 to 2.09 Å, where Mo had 5 O at 1.75 to 2.21 Å (of which 1 O is now 2.33 Å away), and lies 0.3 Å off the site, and one O atom has moved 1.2 Å off its site.", "Formation energy, not settled: 1.85 eV with the Fermi level in mid-gap (0.45 eV at the valence-band top and −0.36 eV at the conduction-band bottom), under the conditions of growth that favour the defect most, with chemical potentials, counted from the elements at 0 K, of −7.39 eV for Nb and −5.10 eV for Mo, in equilibrium with O₂ gas at 1000 K and 1 bar, solid BaMoO₄ from the Materials Project, solid BaSe₂O₅ from the Materials Project and solid Nb₁₂MoO₃₃ (structure by analogy). Where the energy is below zero, the defect would form until it had moved the Fermi level.", "At a charge of +3 at least one starting structure didn't settle, or rearranged the whole cell, and is left out. Where Nb has a partly filled d or f shell, its levels are less sure, since r²SCAN misplaces such a shell.", "These further numbers aren't settled. A state at a charge of +3 isn't counted, since the whole cell rearranged. If it is counted, then by r²SCAN's own states, at +3, +2, +1, 0 and −1, (+3/+1) lies 0.56 eV above the valence-band top."]}, "run_times": {"this_property": ["Our DFT code, r²SCAN single point (36 atoms, 24 k-points): 34 s on 4 vCPUs (AMD EPYC).", "Our DFT code, HSE06 single point with band energies (36 atoms, 12 k-points, bands at 2 k-points): 4.0 min on 16 vCPUs (AMD EPYC).", "Our DFT code, r²SCAN single point with band energies (36 atoms, 45 k-points, bands at 4 k-points): 14 s on 16 vCPUs (AMD EPYC).", "Our DFT code, r²SCAN DFPT Γ-point phonons, permittivity and Born charges with their ground state (36 atoms, 24 k-points, further k-points of its own for the field's response): 2.3 min on 16 vCPUs (AMD EPYC).", "pydefect, finite-size charge corrections, 16 runs: 2 to 4 s each on 4 vCPUs (AMD EPYC), summing to 41 s.", "Its runs, timed or not, include those on the perfect crystal, and any on an element, but not those behind its hull of competing phases."]}}